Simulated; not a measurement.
{"formula": "PbYbF7", "space_group": "P2_1", "property": "orbital make-up of the electronic states", "method": {"name": "r²SCAN, with Löwdin's projections of the states", "program": "our DFT code", "known_error": "In our tests on 61 crystals, our DFT code and VASP agreed within 0.05 eV on a centre and 1 point on a share nine times in ten, but another choice of orbitals often changes a share by 10 to 60% of itself, and typically moves a centre by 0.1 eV, or by 0.3 for an early metal's d and 0.7 for a metal's p."}, "notes": ["Our DFT code projects the states on free atoms' orbitals, made orthogonal by Löwdin's method, and our own script averages over energy, so counts and shares are approximate.", "A shell's centre is the mean energy of the middle 80% of its filled states, over all its element's atoms, and its marks are the means around their 10% and 90% points. Its count includes its share of the bonds, so a formally empty shell has one too.", "What a shell has below the lowest energy that is counted, as in the 2s bands of N, O and F, is left out, so its count can be short.", "Energies are from the valence-band top, and states are counted down to −12 eV, or −17 for Pb 6s. A shell may have gaps between its marks, so its centre is a mean and needn't be a level. Weight in a distant band can pull a mark far out, and the centre too.", "The shares of the highest filled and the lowest empty state are means over any states that are degenerate with them. Those within 0.3 eV can differ, since a flatter band nearby can outweigh that state.", "The rest of the states lies in shells that aren't named, such as most elements' outer s, or in no orbital, as between the atoms. Most metals' empty p shells aren't projected on, so their neighbours' counts and shares take in part of that weight.", "The d shell of Yb is wide enough to take in part of the neighbours' states, so its weight in the filled states can be too high.", "These states are calculated without spin–orbit coupling, which would split Pb 6p and Yb 4f.", "The remaining notes are on the crystal's structure and ground state.", "r²SCAN binds trivalent Yb too weakly, by about 0.6 eV for each Yb atom beyond its usual error, and divalent YbCl₂ by 0.4, in our tests against measurement. It also puts Yb's filled 4f levels too high, which narrows the gap of a compound of divalent Yb or closes it.", "Beside the open 4f shell of trivalent Ce, Eu or Yb, the gap in r²SCAN usually opens at the 4f levels, and was 4 to 8 times too narrow in our tests on five oxides.", "With spin–orbit coupling a gap in r²SCAN is usually too narrow, so it needn't be nearer the real one than the gap without.", "r²SCAN can choose the wrong magnetic order, or give one to a crystal that really has none."], "caution": "The crystal's structure or ground state is in some doubt; see the notes after the results.", "values": {"filled_shells": {"Pb 6s": {"electrons_per_atom": 0.8, "centre_eV": -7.54, "lower_mark_eV": -7.7, "upper_mark_eV": -7.3}, "Pb 6p": {"electrons_per_atom": 0.6, "centre_eV": -4.37, "lower_mark_eV": -4.9, "upper_mark_eV": -2.7}, "Yb 5d": {"electrons_per_atom": 0.9, "centre_eV": -3.48, "lower_mark_eV": -4.6, "upper_mark_eV": -2.5}, "Yb 4f": {"electrons_per_atom": 13.0, "centre_eV": -1.07, "lower_mark_eV": -2.4, "upper_mark_eV": -0.1}, "F 2p": {"electrons_per_atom": 5.5, "centre_eV": -2.77, "lower_mark_eV": -4.6, "upper_mark_eV": -1.6}}, "shares_within_0.3_eV_of_the_valence_band_top_percent": {"Yb 4f": 96, "F 2p": 4}, "shares_within_0.3_eV_of_the_conduction_band_bottom_percent": {"Yb 4f": 96, "F 2p": 3}, "shares_of_the_highest_filled_state_percent": {"Yb 4f": 93, "F 2p": 6, "the rest": 1}, "shares_of_the_lowest_empty_state_percent": {"Yb 4f": 97, "F 2p": 2, "the rest": 1}, "other_spins_edge_below_the_valence_band_top_eV": 0.99, "other_spins_edge_above_the_conduction_band_bottom_eV": 1.21, "top_and_bottom_have_opposite_spins": false}, "structure": {"cell": {"a": 5.958, "b": 5.673, "c": 8.201, "beta": 102.6}, "sites": [["Pb", "2a", 0.1876, 0, 0.2699], ["Yb", "2a", 0.3468, 0.9925, 0.8123], ["F", "2a", 0.0347, 0.2143, 0.7352], ["F", "2a", 0.1065, 0.6979, 0.7365], ["F", "2a", 0.1192, 0.9733, 0.0131], ["F", "2a", 0.242, 0.9859, 0.5257], ["F", "2a", 0.3664, 0.3185, 0.2851], ["F", "2a", 0.4806, 0.795, 0.2926], ["F", "2a", 0.4955, 0.7122, 0.9826]], "relaxed_in": "r²SCAN", "starting_structure": "a guess, made by putting other elements into another crystal's structure, and relaxing or resizing it with learned potentials"}, "ground_state": {"method": "r²SCAN", "program": "our DFT code", "energy_above_hull_meV_per_atom": 0, "magnetic_order": "ferromagnetic", "kind_of_order_is_decided_in_this_method": false}, "notes_on_the_results": {"notes": ["The remaining notes are on the crystal's structure and ground state.", "The magnetic order is undecided, since the lowest states are too close to rank with confidence.", "The gap depends on the order: in r²SCAN and on the same k-points, another state, with opposed spins and no net moment, has a gap that is 0.09 eV wider."]}, "run_times": {"this_property": ["Our DFT code, r²SCAN single point with density of states (18 atoms, 75 k-points, 700-point k-mesh for the density of states, spin-polarised): 8.6 min on 16 vCPUs (Intel Xeon)."]}}